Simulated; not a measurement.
{"step": "SiClF* → SiCl* + F*", "face": "tetragonal WSi₂(112)", "about": "Part of a network of reactions for the thermal atomic layer deposition of WSi2 on itself. The slab was cut from the crystal at rev-vdW-DF2's lattice (a = 3.226, c = 7.858 Å), and is 8.4 Å thick, with its lowest 57% of atoms held and Si outermost. In rev-vdW-DF2 it had the lowest surface energy of 19 endings of 9 low-index faces that aren't polar, each in its smallest cell, at chemical potentials midway between those of the film's equilibria with its two neighbouring solids. In rev-vdW-DF2's tests of this slab with Cl, CO and an adatom, a finer k-mesh than the energies' moved an energy of adsorption by up to 0.005 eV (0.3%), a wider cell (where the site was the same) by 0.04 eV (2.4%), and more held layers by 0.09 eV (5.5%), where the percentages are of those energies' mean size. Its outer atoms shift off their symmetric places, in patterns that lie within 0.02 eV a cell of one another. The film is taken to be this form of the crystal, though it may grow in another, or be amorphous.", "method": "Plane-wave PAW DFT in our DFT code. rev-vdW-DF2 made the structures and vibrations, from starts that learned potentials proposed, and r²SCAN+rVV10, optB88-vdW and RPBE are single points on those structures. optB88-vdW is close kin to rev-vdW-DF2, so their agreement shows little, and RPBE has no dispersion, so it binds large fragments too weakly. A star marks what is adsorbed. Each fragment is alone in its cell on a clean face, where a film that grows is crowded and rough. Energies are electronic, with no zero-point energy unless they say so. The slab is W24Si60, with its lowest 48 atoms held, in a cell of 1.24 nm² by 25 Å, with a dipole correction. Its k-mesh is 2×2 shifted for structures and 3×3 for energies, which are extrapolated from a Gaussian smearing of 0.2 eV. Each energy had a search for lower electronic states. rev-vdW-DF2's also tested for a magnet, and the other methods have spin only where it found one. Wavenumbers are with the slab held still, so by the reduced mass the stretch of a bond to one of its atoms is too low, by up to about half where that atom is much the lighter. Reactants and products are each at their lowest found, and apart, from runs that aren't among those timed here. Atoms count as bonded within 1.22 times the sum of their covalent radii plus 0.1 Å, and hollows of different stacking aren't told apart.", "search": "The learned potential PET-MAD began 18 scans and 40 guesses with the bonds half made, and refined the lowest, which it also tried at 24 other places. Another learned potential climbed from 32 copies of the lowest tops. DFT tried 3 of the lowest paths, and a lower one may exist. Moves between sites and conformers are taken to be faster than the step. One calculator jumped between all these structures, which is the likely cause of any warning on its trajectory's energy.", "known_errors": ["Against 15 barriers of small molecules on Ru, Rh, Ir and NiAl, derived from measurements (three are those of functionals that match molecular beams, one of them RPBE), the mean absolute error was 0.41 eV (46% of the mean size) in rev-vdW-DF2, 0.50 (55%) in r²SCAN+rVV10, 0.35 (39%) in optB88-vdW and 0.16 (18%) in RPBE. On average rev-vdW-DF2 put the 7 from the gas 0.56 eV (77%) too low, the 5 splittings on the surface 0.29 eV (31%) too low and the 3 recombinations 0.28 eV (22%) too high. In rev-vdW-DF2, 29 differences between them of over 0.2 eV (0.87 on average) were 58% off, and 86% had the right sign. So rev-vdW-DF2 missed our pass mark (0.2 eV and 25%, with differences under 50% off and 85% right in sign). RPBE met it. Trends between faces are barely tested. No measured case had a halogen, a precursor or a large ligand, or was on Mo or a silicide.", "A random 162 steps were searched again on PET-MAD alone, about three times as hard and from another seed. In rev-vdW-DF2 its top was over 0.1 eV lower (about 14% of a typical barrier) in 24, and that much higher in 11. Only 10 of the lower ones were converged saddles that lead to the products, and those were at most 0.5 eV lower.", "As a test of the program alone, VASP made r²SCAN+rVV10 single points on the same structures for 1099 steps of smaller fragments without spin. Its barriers differed from our DFT code's by a mean 0.004 eV (0.6% of their mean size), and by at most 0.03."], "outcome": "The top is a saddle that was converged on DFT's forces, with a negative curvature along its mode. DFT relaxations from its two sides gave the structures before and after it. Those could stop at 0.05 eV/Å, so either may be a shelf and no true minimum.", "top_above_the_reactants_eV": {"rev-vdW-DF2": 0.74, "r²SCAN+rVV10": 0.87, "optB88-vdW": 0.78, "RPBE": 0.77, "range": "0.13 eV, 16% of their mean size (0.13 eV without RPBE)"}, "reaction_energy_eV": {"rev-vdW-DF2": -0.22, "r²SCAN+rVV10": -0.25, "optB88-vdW": -0.2, "RPBE": -0.3, "range": "0.10 eV, 41% of their mean size (0.05 eV without RPBE)", "signs": "agree"}, "rates": {"about": "By transition-state theory, at kT/h over the highest in free energy of the top and the two sides, with no tunnelling, diffusion or count of equivalent paths. Where two fragments meet, a constant is per site, and is to be multiplied by both coverages. The adsorbate's atoms vibrate harmonically on a rigid slab, with imaginary modes and those under 50 cm⁻¹ raised to that, which understates the entropy of what is loosely bound.", "°C": [200, 300, 400], "forward": {"rev-vdW-DF2_zero_point_change_to_the_top_eV": -0.03, "rev-vdW-DF2_prefactor_over_the_top_at_300_°C_per_s": "4.1e+12", "log10_rate_constant_per_s": {"rev-vdW-DF2": [5.0, 6.4, 7.3], "r²SCAN+rVV10": [3.6, 5.2, 6.4], "optB88-vdW": [4.7, 6.1, 7.1], "RPBE": [4.7, 6.1, 7.1], "range": [1.4, 1.2, 0.9], "range_without_RPBE": [1.4, 1.2, 0.9]}}, "backward": {"rev-vdW-DF2_zero_point_change_to_the_top_eV": -0.02, "rev-vdW-DF2_prefactor_over_the_top_at_300_°C_per_s": "3.9e+12", "log10_rate_constant_per_s": {"rev-vdW-DF2": [2.5, 4.3, 5.6], "r²SCAN+rVV10": [0.9, 3.0, 4.4], "optB88-vdW": [2.3, 4.2, 5.4], "RPBE": [1.4, 3.4, 4.8], "range": [1.6, 1.3, 1.2], "range_without_RPBE": [1.6, 1.3, 1.2]}}}, "in_rev-vdW-DF2": {"apart": {"SiClF*": "Si to 1 Si and 1 W", "F*": "F to 1 Si", "SiCl*": "Si to 2 Si and 1 W"}, "along_the_path": {"before": {"eV_against_the_top_on_the_structures_mesh": -0.69, "parting_F1–Si2_Å": 1.62, "bonded": "Si to 1 Si and 1 W"}, "top": {"eV_against_the_top_on_the_structures_mesh": 0.0, "parting_F1–Si2_Å": 1.86, "bonded": "F to 1 Si; Si to 3 Si and 1 W"}, "after": {"eV_against_the_top_on_the_structures_mesh": -1.14, "parting_F1–Si2_Å": 3.39, "bonded": "F to 1 Si; Si to 2 Si and 1 W"}}, "at_the_top": {"bonds_to_the_slab_Å": {"F1–Si(s)": [2.04], "Si2–Si(s)": [2.42, 2.8, 2.84], "Si2–W(s)": [2.46]}, "own_bonds_Å": {"F1–Si2": 1.86, "Si2–Cl3": 2.09}, "bader_charge_e": -0.46, "bader_charges_e": {"F1": -0.87, "Si2": 1.13, "Cl3": -0.72}, "work_function_eV": {"clean": 4.63, "with_it": 4.78}, "d_band_centre_of_the_bonded_atoms_when_clean_eV": -0.31, "largest_move_of_a_slab_atom_Å": 0.7, "wavenumbers_cm-1": "172i 60 67 143 184 254 277 414 525", "structure_Å": "F1 0.00 0.00 1.78; Si2 1.70 0.52 1.21; Cl3 2.67 -0.68 2.61; Si(s) -0.55 -0.67 -0.06; W(s) 1.31 0.49 -1.22; Si(s) 3.72 -0.32 -0.53; Si(s) 2.66 2.53 0.27"}}, "run_times": ["a search for a fragment's poses with the learned potential PET-MAD (87 atoms): 443 s on 16 vCPUs (AMD EPYC).", "a search for a step's saddles with the learned potential PET-MAD (87 atoms): 346 s on 16 vCPUs (AMD EPYC).", "rev-vdW-DF2 search for a saddle and its ends in our DFT code, with the learned potential PET-MAD choosing the steps, 2 runs (87 atoms): 332 to 659 s each on 16 vCPUs (AMD EPYC).", "rev-vdW-DF2 relaxation of a slab in our DFT code (84 atoms): 26 s on 16 vCPUs (AMD EPYC).", "rev-vdW-DF2 single point on a slab in our DFT code, with a search for lower electronic states, 3 runs (84 to 87 atoms): 16 to 276 s each on 16 vCPUs (AMD EPYC).", "r²SCAN+rVV10 single point on a slab in our DFT code, with a search for lower electronic states, 2 runs (84 to 87 atoms): 82 to 149 s each on 16 vCPUs (AMD EPYC).", "optB88-vdW single point on a slab in our DFT code, with a search for lower electronic states, 2 runs (84 to 87 atoms): 29 to 64 s each on 16 vCPUs (AMD EPYC).", "RPBE single point on a slab in our DFT code, with a search for lower electronic states, 2 runs (84 to 87 atoms): 19 to 41 s each on 16 vCPUs (AMD EPYC).", "searches for saddles and their ends with a learned potential, and not DFT (87 atoms): 16 s on one shared H100.", "rev-vdW-DF2 force constants of an adsorbate by finite differences in our DFT code (87 atoms): 335 s on 16 vCPUs (AMD EPYC)."]}